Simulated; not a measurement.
{"formula": "Tm(SeO3)Cl", "space_group": "Pnma", "property": "electric field gradients and quadrupole couplings", "method": {"name": "r²SCAN", "program": "our DFT code", "known_error": "In our tests on 74 crystals, 83 quadrupole couplings of various elements lay typically 10% from the measured ones, and within 25% four times in five, though small ones can be far off."}, "notes": ["The gradients are for atoms at rest. Vzz is the tensor's principal value of largest size. A coupling is the size of eQVzz/h, for the isotope's tabulated quadrupole moment Q (Stone, IAEA, INDC(NDS)-0833, 2021). A site's number counts its element's sites in the structure's order.", "Any hyperfine field from the 4f moments of Tm is left out.", "The remaining notes are on the crystal's structure and ground state.", "Tm is calculated as trivalent, with its 4f electrons held in the core, so their moment and levels are left out. Its PAW file is pslibrary's, regenerated with an added f projector that was set by agreement with VASP.", "Tm's empty 4f level may really lie below the conduction band, and narrow the gap.", "The gap in r²SCAN is usually too narrow, unless a real 4f level lies inside it."], "structure": {"cell": {"a": 7.228, "b": 6.831, "c": 8.676}, "sites": [["Tm", "4c", 0.1002, 0.25, 0.0386], ["Se", "4c", 0.2103, 0.25, 0.6335], ["Cl", "4c", 0.4317, 0.25, 0.1861], ["O", "4c", 0.2496, 0.25, 0.8234], ["O", "8d", 0.1391, 0.5715, 0.0694]], "relaxed_in": "r²SCAN", "starting_structure": "a calculated one from the Materials Project"}, "values": {"sites": {"Tm": {"Vzz_1e21_V_per_m2": null}, "Se": {"Vzz_1e21_V_per_m2": -36.0, "asymmetry": 0.17}, "Cl": {"Vzz_1e21_V_per_m2": 5.74, "asymmetry": 0.3, "Vzz_axis": "at 18° to its shortest bond (to Tm)", "isotope": "35Cl", "quadrupole_coupling_size_MHz": 11.3, "highest_NQR_line_MHz": 5.76}, "O1": {"Vzz_1e21_V_per_m2": 13.2, "asymmetry": 0.15, "isotope": "17O", "quadrupole_coupling_size_MHz": 8.15, "highest_NQR_line_MHz": 2.43}, "O2": {"Vzz_1e21_V_per_m2": 13.3, "asymmetry": 0.11, "isotope": "17O", "quadrupole_coupling_size_MHz": 8.24, "highest_NQR_line_MHz": 2.47}}}, "ground_state": {"method": "r²SCAN", "program": "our DFT code", "energy_above_hull_meV_per_atom": 0, "magnetic_order_without_4f_moments": "none"}, "notes_on_the_results": {"notes": ["In 10²¹ V/m², Vzz comes out as −14.2 (asymmetry 0.38) at Tm. That isn't given as a value, since the 4f electrons are frozen as a round shell, which leaves out their own gradient.", "By Löwdin's projections, Cl's p orbital along the axis of Vzz holds 1.77 electrons, and the two across it 1.89 each on average. These counts move charge from anions to cations, so they compare only between sites with like neighbours, and to about 0.03 electron. In our tests an imbalance of under 0.2 electron followed the gradient poorly."]}, "run_times": {"this_property": ["Our DFT code, r²SCAN single point with electric field gradients (24 atoms, 96 k-points): 12 s on 16 vCPUs (AMD EPYC).", "Our DFT code, r²SCAN single point (24 atoms, 96 k-points): 15 s on 16 vCPUs (AMD EPYC).", "Together these used 7.2 vCPU-minutes."]}}